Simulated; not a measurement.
{"formula": "Ca2Zn(BO3)2", "space_group": "C2/m", "property": "relaxed structure and formation energy", "method": {"name": "r²SCAN", "program": "dft", "known_error": "On oxides and halides in our tests, it missed measured formation enthalpies by 0.07 eV per atom and volumes by 1% on average. Its competing phases and elements may have used any of our builds. Put on one zero, their energies agreed within 0.13 meV per atom in nine of ten, but about one magnetic run in fifty ended in another state."}, "notes": ["A learned potential took the relaxation's first steps, and DFT finished it. No distortion of lower symmetry was looked for, except any that an order of spins or orbitals brings, so the crystal may be unstable against one.", "The hull is built from a list of measured and predicted phases of these elements, in the same method. Most of those were relaxed by a learned potential and then loosely by DFT, which in a few left the potential's cell as it was.", "A label such as O1 counts that element's sites, in the structure's order.", "The formation energy is relative to fcc Ca, hcp Zn, α-rhombohedral B and O₂ molecules.", "Our list of phases has no other structure of this formula, so none was compared.", "The gap in r²SCAN is typically 20 to 30% too narrow, by our tests."], "structure": {"cell": {"a": 8.758, "b": 5.039, "c": 5.874, "beta": 117.71}, "sites": [["Ca", "4i", 0.2033, 0, 0.6842], ["Zn", "2a", 0, 0, 0], ["B", "4i", 0.4515, 0, 0.2409], ["O", "4i", 0.2772, 0, 0.1387], ["O", "8j", 0.0449, 0.2658, 0.2912]], "relaxed_in": "r²SCAN", "before_relaxation": {"source": "a calculated one from the Open Quantum Materials Database", "space_group": "C2/m", "cell": {"a": 8.76, "b": 5.05, "c": 5.862, "beta": 117.61}, "sites": [["Ca", "4i", 0.2033, 0, 0.6841], ["Zn", "2a", 0, 0, 0], ["B", "4i", 0.4528, 0, 0.2427], ["O", "4i", 0.2777, 0, 0.1373], ["O", "8j", 0.0473, 0.2657, 0.2949]]}}, "values": {"formation_energy_eV_per_atom": -2.762, "energy_above_hull_meV_per_atom": 44, "cohesive_energy_eV_per_atom": 5.95, "band_gap_eV": 4.82, "gap_is_direct": false, "least_direct_gap_eV": 4.88, "density_g_per_cm3": 3.81, "volume_Å3_per_atom": 10.43, "magnetic_order": "none", "dimensions_of_bonding": 3, "is_polar": false, "nearest_neighbours_Å": {"B–O": 1.36, "Zn–O": 2.06, "Ca–O": 2.44}, "neighbours": {"Ca": "9 O at 2.44 to 2.70 Å", "Zn": "6 O (4 at 2.06 and 2 at 2.17 Å) [ZnO₆ octahedron, angles 81 to 99°]", "B": "3 O (1 at 1.36 and 2 at 1.39 Å)", "O1": "1 B at 1.36 Å, 1 Zn at 2.17 Å (B–O–Zn 176°) and 3 Ca (1 at 2.44 and 2 at 2.70 Å)", "O2": "1 B at 1.39 Å, 1 Zn at 2.06 Å (B–O–Zn 121°) and 3 Ca (1 at 2.45, 1 at 2.46 and 1 at 2.61 Å)"}, "shortest_distances_of_other_pairs_Å": {"Ca–B": 2.85, "Ca–Zn": 3.11, "Ca–Ca": 3.19}, "lowest_mixture_of_other_formulas": [{"formula": "Ca2B2O5", "space_group": "P2_12_12_1", "share_of_atoms": 0.818, "formation_energy_eV_per_atom": -3.066, "structure_is_from": "the Materials Project"}, {"formula": "ZnO", "space_group": "P6_3mc", "share_of_atoms": 0.182, "formation_energy_eV_per_atom": -1.636, "structure_is_from": "the Materials Project"}], "energy_above_that_mixture_meV_per_atom": 44}, "notes_on_the_results": {"notes": ["Through its 9 O, Ca shares faces with 1 Ca and 1 Zn, edges with 4 Ca, 3 Zn and 3 B, and corners with 6 Ca and 3 B. Through its 6 O, Zn shares faces with 2 Ca, edges with 6 Ca, and corners with 6 B. Through its 3 O, B shares edges with 3 Ca, and corners with 3 Ca and 3 Zn.", "No moments survive from a start with parallel spins.", "The band gap is indirect, from the zone-boundary point k = (1, 0, 0) to Γ. The least direct gap lies at Γ. Here k is in the reciprocal axes of the conventional cell."]}, "run_times": {"relaxation_and_ground_state": ["The learned potential PET-MAD, first guess at the structure, which DFT may not use (11 atoms): 14 s on 4 vCPUs (AMD EPYC).", "r²SCAN single point, 2 runs (11 atoms): 10 s (100 k-points, spin-polarised) and 15 s (384 k-points) on 4 vCPUs (AMD EPYC).", "r²SCAN relaxation (11 atoms, 100 k-points, 6 steps): 14 s on 4 vCPUs (AMD EPYC).", "r²SCAN single point with band energies, 2 runs (11 atoms, 100 k-points): 7 s (bands at 10 k-points) and 15 s (bands at 149 k-points) on 4 vCPUs (AMD EPYC).", "Together these used 5.0 vCPU-minutes."]}}